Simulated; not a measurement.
{"title": "On fluorinated wurtzite ZnO(10-10), with 11.9 F per nm², CH₃OH hands one OCH₃ to one Zn atom, and leaves with one of the surface's halogen atoms", "sort": "barrier of a ligand exchange", "process": "A model of a step in thermal atomic layer etching. Materials and reagents are varied systematically, so this pair needn't be a known or workable etch.", "equation": "F* + CH₃OH → OCH₃* + HF", "notation": "A star marks what is bound to the surface. Each gas is the one written molecule, though some would condense or form dimers, as those of Al and Ga do strongly.", "surface": "fluorinated wurtzite ZnO(10-10), with 11.9 F per nm². The reacting atom is one of the top Zn atoms, chosen for its bonds to F. It starts with 4 F and 1 O as neighbours, of which no F is terminal. Only paths that hand the ligand to that atom were searched.", "series": [{"series": "On fluorides and fluorinated surfaces, CH₃OH hands one OCH₃ to a metal atom, and leaves with one of the surface's halogen atoms", "what_changes": "the surface", "here": "fluorinated wurtzite ZnO(10-10), with 11.9 F per nm²"}, {"series": "On fluorinated wurtzite ZnO(10-10), with 11.9 F per nm², a reagent hands one OCH₃ to one Zn atom, and leaves with one of the surface's halogen atoms", "what_changes": "the reagent", "here": "CH₃OH"}, {"series": "On fluorinated wurtzite ZnO(10-10), with 11.9 F per nm², HL hands one L to one Zn atom, and leaves with one of the surface's halogen atoms", "what_changes": "the ligand L", "here": "OCH₃"}], "method": {"slab": "The slab was cut from the bulk crystal, with 4 bilayers, of which the lowest 2 are held. Some of the top layer's O were each exchanged for two F, at places that were sought with the learned potential PET-MAD and ranked in r²SCAN+rVV10. That layer is an oxyfluoride, with about a quarter of the F below the surface. Its back has the same ending, which is held too. For this record DFT relaxed all but the 72 held atoms of the slab's 144 (Zn₆₄O₄₈F₃₂), in a periodic cell of 12.23 by 12.23 Å at 116° (1.34 nm²) that is 27.5 Å high.", "dft": "Plane-wave PAW DFT, with a cutoff of 570 eV (around which the plane waves fade out), the Γ point alone, Gaussian smearing of 0.02 eV and a dipole correction. Each gas is one molecule in a box, at the same cutoff. Structures were converged on r²SCAN+rVV10's own forces, to 0.03 eV/Å unless a doubt says otherwise, by our optimiser, in which a learned potential only chooses the next point. Each energy is then a single point with a search for lower electronic states, magnetic ones included. The values in HSE06-D3(BJ), rev-vdW-DF2, RPBE and ωB97M-V are such single points on r²SCAN+rVV10's structures, and not those methods' own minima or saddles. RPBE has no dispersion term, so can put a state that dispersion binds, as it does a large adsorbed molecule, far too high.", "search": "Paths were searched with the potential PET-MAD (PET-MAD-S 1.6, learned from r²SCAN without spin), with D3(BJ) added. From 16 choices of reacting atoms it relaxed 252 poses with the bonds half made, tried to climb from 41 of them to saddles, and drove the bonds from 20 other starts, and found 20 paths, repeats included. The choices were of these sorts: H goes to a bridging F of the same Zn atom; H goes to a bridging F that isn't bonded to that Zn atom. 5 of the lowest paths were then tried in DFT. The record gives one that runs downhill from the gas if there is one, and otherwise the lowest, preferring those without side reactions. Each saddle has a negative curvature in DFT, and was followed down on both sides. A lower path, or another reaction altogether, may exist. Any barrier between the gas and the path's start wasn't searched for in DFT. Where a path's products lie above its saddle, it was ranked mostly by their energy in the potential. The potential also searched for deeper bound states, from about 30 starts in which the ligand had already passed. In r²SCAN+rVV10, none had a rise to the products over 0.1 eV above the path's largest.", "zero_point_terms": "They are harmonic, from the vibrations of 16 atoms at and around the reacting bonds, with all the others held.", "warnings": "The optimiser's points go through the program's interface for dynamics, which can warn of a trajectory's energy whenever the search jumps to an unrelated structure. A real change of electronic state at a given structure shows against its single point, and is then listed as a doubt."}, "known_errors": ["This sort missed our check against the temperatures at which chlorosilanes begin to exchange Cl for F on fluoride powders, which tests only an order. Over 14 cases, the path's highest point over the free reagent in r²SCAN+rVV10 put 16 of 22 like pairs (73%) in the measured order, where the mark was 75% and chance gives 50%. No other reagent or sort of surface was tested. Si(CH₃)₄, which doesn't react, lay above SiCl₄ on 5 of the 5 fluorides that have both values, where the mark was 5 of 6. No single step's measured barrier was found.", "A search with twice the effort and another seed led DFT to a highest saddle or a product over 0.1 eV lower in 8 of 28 repeated cases (by up to 1.19 eV), and to another sort of outcome in 3. On bare oxides alone, it found a lower one in 4 of 7. A finer k-mesh changed 14 cases' energies by 0.003 eV on average (0.4% of their mean size), and by at most 0.01.", "Molecules and crystals passed our check of the changes between like cases, against measured or tabulated enthalpies, which include the vibrations that these energies lack. r²SCAN+rVV10's mean errors, with their shares of the enthalpies' mean size, were 0.17 eV (5%) for 19 sublimations of halides, 0.10 eV (9%) for 13 gaseous dimers and adducts, 0.31 eV (33%) for 9 gas reactions that each exchange two to four F for Cl (half of it from InF₃ alone) and 0.33 eV (35%) for 4 reactions that form gaseous acetylacetonates. In the first two groups its values mostly lie above the enthalpies. On r²SCAN+rVV10's structures the four shares were 4, 8, 50 and 52% in HSE06-D3(BJ); 11, 10, 39 and 46% in rev-vdW-DF2; 43, 42, 41 and 53% in RPBE; 4, 5, 35 and 24% in ωB97M-V.", "Energies are electronic ones, extrapolated to no smearing, with no zero-point, thermal or entropy terms and no spin–orbit coupling. They hold for this slab and coverage, and the slab's size wasn't varied for this case."], "doubts": ["Some of these results are doubtful; see the notes after them."], "reacting_bonds": {"site_and_mechanism": "H goes to a bridging F of the same Zn atom", "bonds_to_form": ["O146–Zn131", "H145–F139"], "bonds_to_break": ["H145–O146"], "bonds_free_to_break_or_stay": ["F139–Zn131", "F139–Zn136"]}, "outcome": "One saddle was found on the path. The step's largest rise is from the adsorbed complex to the products apart.", "values": [{"quantity": "barrier", "definition": "The energy of the saddle less that of the adsorbed complex. The path itself starts 0.08 eV above the latter, and no barrier between those two was calculated.", "eV": {"r²SCAN+rVV10": 0.64, "HSE06-D3(BJ)": 0.57, "rev-vdW-DF2": 0.46, "RPBE": 0.26, "ωB97M-V": 0.63}, "agreement": "The slab's 4 methods with dispersion span 0.18 eV, or 28% of r²SCAN+rVV10's value.", "zero_point_term_to_add_eV": {"r²SCAN+rVV10": -0.08}}, {"quantity": "saddle's energy from the gas", "definition": "The energy of the saddle less that of the reactants apart. It's negative where the saddle lies below the gas's level.", "eV": {"r²SCAN+rVV10": -0.37, "HSE06-D3(BJ)": -0.24, "rev-vdW-DF2": -0.3, "RPBE": 0.28, "ωB97M-V": -0.33}, "agreement": "The slab's 4 methods with dispersion agree on the sign, and span 0.13 eV, or 35% of r²SCAN+rVV10's value. RPBE, without dispersion, has the opposite sign to r²SCAN+rVV10.", "zero_point_term_to_add_eV": {"r²SCAN+rVV10": 0.0}}, {"quantity": "reverse barrier", "definition": "The energy of the saddle less that of the path's end.", "eV": {"r²SCAN+rVV10": 0.09, "HSE06-D3(BJ)": 0.1, "rev-vdW-DF2": 0.08, "RPBE": 0.05, "ωB97M-V": 0.07}, "agreement": "The slab's 4 methods with dispersion span 0.03 eV.", "zero_point_term_to_add_eV": {"r²SCAN+rVV10": -0.03}}, {"quantity": "largest rise", "definition": "Each method's own largest rise from one state to a later one, between the reactants and the products, among the states that it calculated. In r²SCAN+rVV10 it's from the adsorbed complex to the products apart.", "eV": {"r²SCAN+rVV10": 0.97, "HSE06-D3(BJ)": 0.76, "rev-vdW-DF2": 0.67, "RPBE": 0.28, "ωB97M-V": 0.88}, "agreement": "The slab's 4 methods with dispersion span 0.30 eV, or 31% of r²SCAN+rVV10's value.", "zero_point_term_to_add_eV": {"r²SCAN+rVV10": -0.14}}, {"quantity": "adsorption energy", "definition": "The energy of the adsorbed complex less that of the reactants apart. It's negative where the gas binds, before it reacts. Only places near the reacting sites were searched.", "eV": {"r²SCAN+rVV10": -1.01, "HSE06-D3(BJ)": -0.82, "rev-vdW-DF2": -0.76, "RPBE": 0.01, "ωB97M-V": -0.95}, "agreement": "The slab's 4 methods with dispersion agree on the sign, and span 0.25 eV, or 25% of r²SCAN+rVV10's value.", "zero_point_term_to_add_eV": {"r²SCAN+rVV10": 0.08}}, {"quantity": "reaction energy", "definition": "The energy of the products apart less that of the reactants apart. It's negative where the step releases energy. The surface after was relaxed from this path's end, and may not be in its lowest form.", "eV": {"r²SCAN+rVV10": -0.04, "HSE06-D3(BJ)": -0.06, "rev-vdW-DF2": -0.09, "RPBE": 0.2, "ωB97M-V": -0.07}, "agreement": "The slab's 4 methods with dispersion agree on the sign, and span 0.05 eV. RPBE, without dispersion, has the opposite sign to r²SCAN+rVV10.", "zero_point_term_to_add_eV": {"r²SCAN+rVV10": -0.06}}, {"quantity": "reaction energy before anything leaves", "definition": "The energy of the path's end less that of the reactants apart.", "eV": {"r²SCAN+rVV10": -0.46, "HSE06-D3(BJ)": -0.35, "rev-vdW-DF2": -0.38, "RPBE": 0.22, "ωB97M-V": -0.39}, "agreement": "The slab's 4 methods with dispersion agree on the sign, and span 0.11 eV, or 24% of r²SCAN+rVV10's value. RPBE, without dispersion, has the opposite sign to r²SCAN+rVV10.", "zero_point_term_to_add_eV": {"r²SCAN+rVV10": 0.03}}, {"quantity": "desorption energy of what leaves", "definition": "The energy of the products apart less that of the path's end. It includes the surface's relaxation afterwards, and no barrier to it was searched for.", "eV": {"r²SCAN+rVV10": 0.41, "HSE06-D3(BJ)": 0.29, "rev-vdW-DF2": 0.29, "RPBE": -0.02, "ωB97M-V": 0.32}, "agreement": "The slab's 4 methods with dispersion agree on the sign, and span 0.12 eV, or 29% of r²SCAN+rVV10's value.", "zero_point_term_to_add_eV": {"r²SCAN+rVV10": -0.09}}], "rate_constants": {"about": "log₁₀ of rates in s⁻¹ over one saddle at one site, by harmonic transition-state theory. Each takes its method's energies, and r²SCAN+rVV10's quantum vibrations of the atoms that the zero-point terms cover, with those under 50 cm⁻¹ raised to that. The spread is that of the methods with dispersion. It isn't the whole error, since tunnelling, other paths, anharmonic motion and the other atoms' entropy are left out. None is given where a barrier is too low for the theory, or from a molecule that the method binds by under 3kT. They haven't been checked against measurements, and aren't rates of growth or etching.", "tables": [{"of": "From the gas over the saddle. It's for a free site and an ideal gas at 1 Torr, and holds while adsorbed molecules mostly desorb again. None is given where they would mostly fill the site. The products lie above this saddle, so the whole step can be far slower.", "rates": [{"celsius": 150, "log10_per_second": {"r²SCAN+rVV10": null, "HSE06-D3(BJ)": 4.4, "rev-vdW-DF2": null, "RPBE": -1.8, "ωB97M-V": null}}, {"celsius": 250, "log10_per_second": {"r²SCAN+rVV10": null, "HSE06-D3(BJ)": 4.0, "rev-vdW-DF2": 4.6, "RPBE": -1.0, "ωB97M-V": 4.8}}, {"celsius": 350, "log10_per_second": {"r²SCAN+rVV10": 4.8, "HSE06-D3(BJ)": 3.8, "rev-vdW-DF2": 4.2, "RPBE": -0.5, "ωB97M-V": 4.4}, "spread_in_decades": 1.0}]}, {"of": "From the adsorbed complex over the saddle. The molecule can desorb instead, so this doesn't rank gases by how readily they react. The products lie above this saddle, so the whole step can be far slower.", "rates": [{"celsius": 150, "log10_per_second": {"r²SCAN+rVV10": 6.6, "HSE06-D3(BJ)": 7.4, "rev-vdW-DF2": 8.8, "RPBE": null, "ωB97M-V": 6.8}, "spread_in_decades": 2.2}, {"celsius": 250, "log10_per_second": {"r²SCAN+rVV10": 8.0, "HSE06-D3(BJ)": 8.7, "rev-vdW-DF2": 9.7, "RPBE": null, "ωB97M-V": 8.2}, "spread_in_decades": 1.7}, {"celsius": 350, "log10_per_second": {"r²SCAN+rVV10": 8.9, "HSE06-D3(BJ)": 9.5, "rev-vdW-DF2": 10.4, "RPBE": null, "ωB97M-V": 9.1}, "spread_in_decades": 1.5}]}, {"of": "Backwards from the path's end over the saddle. The molecule can desorb instead, so this doesn't rank gases by how readily they react.", "rates": [{"celsius": 150, "log10_per_second": {"r²SCAN+rVV10": null, "HSE06-D3(BJ)": 11.9, "rev-vdW-DF2": null, "RPBE": null, "ωB97M-V": null}}]}]}, "states": {"about": "All of these are r²SCAN+rVV10's, unless a key names another method. An atom's number is its place in the cell, and a bonded neighbour is any atom within about 1.3 times the sum of the covalent radii, which at a saddle can be a mere contact. Energies count from the surface before the step, with any arriving gas far away. An imaginary wavenumber is from DFT's curvature along a direction that the optimiser's model gave, so its size is a lower limit. Stiff vibrations are the harmonic ones above 1300 cm⁻¹, of the atoms around the reacting bonds alone. A slab's gap and edges are those of the whole thin slab at its k-points, surface states and underside included, so they aren't the material's own. Where a molecule has no bound empty level, its LUMO is a state of its box. The dipole is the whole cell's, and is positive where its positive end is on top.", "in_order": [{"state": "the surface before the step", "is": "a minimum", "lengths_Å": {"F139–Zn131": 1.92, "F139–Zn136": 1.95}, "bonded_neighbours_Å": {"Zn131": "F139 1.92, F144 1.94, F122 2.08, F107 2.23, O117 2.01", "Zn136": "O128 1.90, O120 2.09, F141 1.94, F139 1.95", "F139": "Zn131 1.92, Zn136 1.95"}, "bader_charges_e": {"Zn131": 1.46, "Zn136": 1.41, "F139": -0.74}, "gap_eV": {"r²SCAN+rVV10": 1.79, "HSE06-D3(BJ)": 3.08}, "band_edges_from_the_vacuum_eV": {"r²SCAN+rVV10": {"highest_filled": -7.93, "lowest_empty": -6.14}, "HSE06-D3(BJ)": {"highest_filled": -8.88, "lowest_empty": -5.81}}, "dipole_e_Å": -0.04}, {"state": "the arriving gas", "is": "a molecule of CH₄O", "lengths_Å": {"H145–O146": 0.96}, "stiff_vibrations_per_cm": [1375, 1474, 1495, 1508, 2987, 3037, 3116, 3833], "bonded_neighbours_Å": {"H145": "O146 0.96", "O146": "H145 0.96, C147 1.42"}, "bader_charges_e": {"H145": 0.56, "O146": -1.11}, "homo_lumo_gap_eV": {"r²SCAN+rVV10": 6.43, "HSE06-D3(BJ)": 7.07}}, {"state": "the adsorbed complex", "is": "a minimum off the path, the lowest that was found with the gas whole, which may lie at another site", "energy_eV": -1.01, "lengths_Å": {"H145–O146": 0.97, "O146–Zn131": 2.14, "H145–Zn131": 2.41}, "stiff_vibrations_per_cm": [1376, 1472, 1490, 1504, 3043, 3127, 3145, 3699], "bonded_neighbours_Å": {"Zn131": "F139 1.95, F144 2.02, F122 2.15, F107 2.30, O117 2.05, O146 2.14", "H145": "O146 0.97", "O146": "H145 0.97, C147 1.45, Zn131 2.14"}, "bader_charges_e": {"Zn131": 1.46, "H145": 0.62, "O146": -1.16, "sum over the atoms from the gas": 0.07}, "gap_eV": {"r²SCAN+rVV10": 1.81, "HSE06-D3(BJ)": 3.1}, "dipole_e_Å": 0.34}, {"state": "the path's start", "is": "a minimum", "energy_eV": -0.93, "lengths_Å": {"O146–Zn131": 2.61, "H145–F139": 1.64, "H145–O146": 0.98, "F139–Zn131": 1.95, "F139–Zn136": 3.7}, "other_bonds_since_the_reactants": "Zn112–F139 and Zn136–O146 formed"}, {"state": "the saddle", "is": "a saddle", "energy_eV": -0.37, "lengths_Å": {"O146–Zn131": 1.94, "H145–F139": 0.93, "H145–O146": 2.17, "F139–Zn131": 3.63, "F139–Zn136": 4.2}, "angles_deg": {"H145–O146–Zn131": 107, "F139–Zn131–O146": 51, "O146–H145–F139": 127, "Zn131–F139–H145": 62, "Zn136–F139–H145": 15}, "imaginary_wavenumber_per_cm": 325, "stiff_vibrations_per_cm": [1482, 1490, 1499, 3011, 3086, 3120, 3823], "bonded_neighbours_Å": {"Zn131": "O146 1.94, O117 2.00, F144 1.96, F122 2.13, F107 2.27", "Zn136": "O128 1.92, O146 1.97, O120 2.07, F141 1.97", "F139": "H145 0.93", "H145": "F139 0.93", "O146": "C147 1.45, Zn131 1.94, Zn136 1.97"}, "bader_charges_e": {"Zn131": 1.41, "Zn136": 1.37, "F139": -0.75, "H145": 0.73, "O146": -1.17}, "gap_eV": {"r²SCAN+rVV10": 1.77, "HSE06-D3(BJ)": 3.05}, "dipole_e_Å": 0.14}, {"state": "the path's end", "is": "a minimum", "energy_eV": -0.46, "lengths_Å": {"O146–Zn131": 1.91, "H145–F139": 0.96, "H145–O146": 2.82, "F139–Zn131": 3.86, "F139–Zn136": 4.02}, "stiff_vibrations_per_cm": [1479, 1489, 1493, 3016, 3095, 3123, 3299], "bonded_neighbours_Å": {"Zn131": "O146 1.91, O117 2.00, F144 1.96, F122 2.13, F107 2.32", "Zn136": "O128 1.92, O146 1.95, O120 2.09, F141 1.97", "F139": "H145 0.96", "H145": "F139 0.96", "O146": "C147 1.45, Zn131 1.91, Zn136 1.95"}, "bader_charges_e": {"Zn131": 1.41, "Zn136": 1.37, "F139": -0.77, "H145": 0.72, "O146": -1.17}, "gap_eV": {"r²SCAN+rVV10": 1.58, "HSE06-D3(BJ)": 2.82}, "dipole_e_Å": 0.05, "other_bonds_since_the_reactants": "Zn136–O146 formed"}, {"state": "the surface after the step", "is": "a minimum", "lengths_Å": {"O146–Zn131": 1.94}, "stiff_vibrations_per_cm": [1475, 1489, 1498, 3006, 3088, 3096], "bonded_neighbours_Å": {"Zn131": "O146 1.94, O117 2.01, F144 1.95, F122 2.10, F107 2.27", "Zn136": "O128 1.91, O146 1.97, O120 2.10, F141 1.96", "O146": "C147 1.44, Zn131 1.94, Zn136 1.97"}, "bader_charges_e": {"Zn131": 1.41, "Zn136": 1.37, "O146": -1.18}, "gap_eV": {"r²SCAN+rVV10": 1.79, "HSE06-D3(BJ)": 3.07}, "band_edges_from_the_vacuum_eV": {"r²SCAN+rVV10": {"highest_filled": -7.54, "lowest_empty": -5.75}, "HSE06-D3(BJ)": {"highest_filled": -8.48, "lowest_empty": -5.4}}, "dipole_e_Å": 0.25, "other_bonds_since_the_reactants": "Zn136–O146 formed"}, {"state": "the leaving gas", "is": "a molecule of HF", "lengths_Å": {"H145–F139": 0.92}, "stiff_vibrations_per_cm": [4093], "bonded_neighbours_Å": {"F139": "H145 0.92", "H145": "F139 0.92"}, "bader_charges_e": {"F139": -0.72, "H145": 0.72}, "homo_lumo_gap_eV": {"r²SCAN+rVV10": 9.74, "HSE06-D3(BJ)": 10.74}}]}, "structures": {"about": "Positions in Å of the reacting groups and the atoms that hold them, with the vacuum along +z. The minima and saddles are r²SCAN+rVV10's. The slab is periodic in its plane, so two bonded atoms may be printed a cell apart.", "the path's start": "F107 -0.99 4.45 15.99; Zn112 -2.84 5.51 16.31; O117 0.60 7.23 16.22; O120 -2.85 1.61 16.24; F122 1.80 4.49 16.87; O128 0.24 1.68 17.10; Zn131 0.18 5.66 17.39; Zn136 -1.50 2.26 17.57; F139 -1.66 5.94 17.97; F141 -2.46 1.09 18.81; F144 1.15 6.56 18.80; H145 -1.49 4.55 18.82; O146 -0.92 3.75 18.79; C147 -0.46 3.36 20.11; H148 0.28 2.57 19.95; H149 0.00 4.22 20.58; H150 -1.29 2.98 20.70", "the saddle": "F107 -1.15 4.68 15.85; Zn112 -3.01 5.45 16.06; O117 0.58 7.10 16.28; O120 -2.79 1.67 16.25; F122 1.87 4.48 16.90; O128 0.23 1.72 17.06; Zn131 0.14 5.57 17.50; Zn136 -1.44 2.50 17.58; F139 -3.01 6.02 19.25; F141 -2.37 1.26 18.80; F144 1.02 6.70 18.84; H145 -2.88 5.23 18.78; O146 -0.99 4.25 18.37; C147 -0.71 4.10 19.78; H148 0.18 3.47 19.92; H149 -0.54 5.07 20.23; H150 -1.56 3.62 20.27", "the path's end": "F107 -1.16 4.68 15.84; Zn112 -2.99 5.45 16.08; O117 0.59 7.10 16.28; O120 -2.79 1.70 16.27; F122 1.89 4.47 16.88; O128 0.25 1.69 17.05; Zn131 0.18 5.57 17.51; Zn136 -1.40 2.49 17.61; F139 -3.28 5.66 19.21; F141 -2.35 1.25 18.80; F144 1.04 6.72 18.84; H145 -3.56 5.06 18.52; O146 -0.88 4.22 18.34; C147 -0.77 4.18 19.79; H148 0.11 3.61 20.08; H149 -0.71 5.19 20.18; H150 -1.66 3.70 20.20"}, "notes_on_the_results": {"doubts": ["At the path's start F139 has already moved 1.9 Å, and bonded to a new metal atom. That move's saddle wasn't sought, and may be the higher one."]}, "run_times": ["search for a molecule's low forms with the learned potential OrbMol-v2, 2 runs (2 to 6 atoms): 9 to 16 s each on 8 vCPUs (AMD EPYC, Intel Xeon).", "search for the step's paths with the learned potential PET-MAD and D3(BJ) (150 atoms): 10,370 s on 16 vCPUs (AMD EPYC).", "r²SCAN+rVV10 relaxation, with the learned potential PET-MAD choosing the steps, 10 runs (144 to 150 atoms): 44 to 230 s each on 16 vCPUs (AMD EPYC, Intel Xeon).", "r²SCAN+rVV10 single point, with a search for lower electronic states, 13 runs (144 to 150 atoms): 74 to 225 s each on 16 vCPUs (AMD EPYC, Intel Xeon).", "r²SCAN+rVV10 relaxation of a molecule in the DFT code, with the learned potential PET-MAD choosing the steps, 3 runs (2 to 6 atoms): 14 to 22 s each on 8 vCPUs (AMD EPYC, AMD EPYC 9755).", "r²SCAN+rVV10 single point of a molecule in the DFT code, with a search for lower electronic states, 5 runs (2 to 6 atoms): 14 to 41 s each on 8 vCPUs (AMD EPYC, AMD EPYC 9755).", "r²SCAN+rVV10 search for saddles and their ends in the DFT code, with the learned potential PET-MAD choosing the steps (150 atoms): 1,575 s on 16 vCPUs (Intel Xeon 6975P-C).", "rev-vdW-DF2 single point of a molecule in the DFT code, with a search for lower electronic states, 4 runs (2 to 6 atoms): 14 to 20 s each on 8 vCPUs (AMD EPYC, AMD EPYC 9755).", "RPBE single point of a molecule in the DFT code, with a search for lower electronic states, 4 runs (2 to 6 atoms): 8 to 15 s each on 8 vCPUs (AMD EPYC, AMD EPYC 9755).", "HSE06-D3(BJ) single point of a molecule in the DFT code, with a search for lower electronic states, 4 runs (2 to 6 atoms): 13 to 24 s each on 8 vCPUs (AMD EPYC, AMD EPYC 9755).", "ωB97M-V single point of a molecule in the DFT code, with a search for lower electronic states, 4 runs (2 to 6 atoms): 36 to 80 s each on 8 vCPUs (AMD EPYC, AMD EPYC 9755).", "rev-vdW-DF2 single point, with a search for lower electronic states, 3 runs (144 to 148 atoms): 48 to 234 s each on 16 vCPUs (AMD EPYC, Intel Xeon).", "RPBE single point, with a search for lower electronic states, 3 runs (144 to 148 atoms): 33 to 145 s each on 16 vCPUs (AMD EPYC, Intel Xeon).", "HSE06-D3(BJ) single point, with a search for lower electronic states, 2 runs (144 to 148 atoms): 16 to 20 s each on one H100.", "ωB97M-V single point, with a search for lower electronic states (144 atoms): 29 s on one H100.", "rev-vdW-DF2 single points on 4 structures in the DFT code, with a search for lower electronic states (150 atoms): 400 s on 16 vCPUs (Intel Xeon).", "RPBE single points on 4 structures in the DFT code, with a search for lower electronic states (150 atoms): 296 s on 16 vCPUs (AMD EPYC 9755).", "HSE06-D3(BJ) single points on 4 structures in the DFT code, with a search for lower electronic states (150 atoms): 73 s on one H100.", "ωB97M-V single points on 4 structures in the DFT code, with a search for lower electronic states (150 atoms): 152 s on one H100.", "r²SCAN+rVV10 force constants by finite differences in the DFT code, 5 runs (144 to 150 atoms): 580 to 2,684 s each on 16 vCPUs (AMD EPYC, AMD EPYC 9755, Intel Xeon).", "r²SCAN+rVV10 force constants by finite differences in the DFT code, 2 runs (2 to 6 atoms): 41 to 125 s each on 8 vCPUs (AMD EPYC, AMD EPYC 9755).", "search for bound states with the learned potential PET-MAD and D3(BJ) (150 atoms): 300 s on 16 vCPUs (AMD EPYC).", "HSE06-D3(BJ) single point, with a search for lower electronic states (144 atoms): 15 s on one H200.", "ωB97M-V single point, with a search for lower electronic states (144 atoms): 29 s on one H200.", "search for low forms with the learned potential PET-MAD and D3(BJ) (148 atoms): 1,010 s on 16 vCPUs (AMD EPYC).", "ωB97M-V single point, with a search for lower electronic states (148 atoms): 2,742 s on 16 vCPUs (Intel Xeon).", "r²SCAN+rVV10 relaxation of a molecule in the DFT code, with the learned potential OrbMol-v2 choosing the steps, 2 runs (2 to 6 atoms): 12 to 14 s each on 16 vCPUs (AMD EPYC)."]}